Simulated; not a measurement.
{"formula": "NpOCl", "space_group": "R-3m", "property": "magnetic ground state among collinear orders", "method": {"name": "r²SCAN+rVV10", "program": "dft", "known_error": "On compounds of Ce, Yb and the actinides in our tests, it told rightly whether a magnet has a net moment or is an antiferromagnet in 29 of 41, and gave moments to 30 of 43 that have no magnetic order."}, "notes": ["The moments are spins alone, and a site's is that within a sphere whose radius is about 0.4 of its atom's shortest bond.", "The values with spin–orbit coupling rest on a further run, with no atom moved and the spins started along c. All the others leave it out. A small change in an actinide's spin doesn't show that the coupling matters little.", "A partly filled 5f shell has several states in r²SCAN, and a calculation can end in one that is up to 0.1 eV per atom above the lowest, with another gap and another ranking of the magnetic orders.", "The moments on neptunium are the spins alone, without the orbital moment, which opposes the spin and is usually as large or larger. The real moments on neptunium, and their order, may be quite different, or they may vanish.", "r²SCAN puts the filled 5f levels of neptunium too high and the empty ones too low, so the real gap may be much wider than r²SCAN's, as it was by 1.5 to 2 eV in our tests of three dioxides.", "With spin–orbit coupling a gap in r²SCAN+rVV10 is usually too narrow, so it needn't be nearer the real one than the gap without."], "caution": "Some of these results are doubtful; see the notes after them.", "structure": {"cell": {"a": 3.939, "c": 28.328}, "sites": [["Np", "6c", 0, 0, 0.2196], ["O", "6c", 0, 0, 0.1359], ["Cl", "6c", 0, 0, 0.3842]], "relaxed_in": "r²SCAN+rVV10", "starting_structure": "a calculated one from the Open Quantum Materials Database"}, "values": {"magnetic_order": "antiferromagnetic", "kind_of_order_is_decided_in_this_method": true, "net_moment_μB_per_formula_unit": 0.0, "site_moments_μB": {"Np": [3.31, -3.31]}, "with_spin_orbit": {"sizes_of_spin_moments_μB": {"Np": 3.16}}, "without_it_on_the_same_k_points": {"sizes_of_spin_moments_μB": {"Np": 3.31}}, "list_of_orders_from_another_structure_or_filling": [{"order": "the ground state's order (spins opposed in 2/3 of the Np–Np pairs at 3.78 Å and 1/3 at 6.71 Å)", "energy_meV_per_magnetic_atom": -432}, {"order": "spins opposed in 2/3 of the Np–Np pairs at 3.78 Å and 2/3 at 6.71 Å", "energy_meV_per_magnetic_atom": -432}, {"order": "spins opposed in all of the Np–Np pairs at 3.78 Å and all at 6.71 Å", "energy_meV_per_magnetic_atom": -306}, {"order": "spins opposed in all of the Np–Np pairs at 3.78 Å and none at 6.71 Å", "energy_meV_per_magnetic_atom": -305}, {"order": "parallel spins", "energy_meV_per_magnetic_atom": 0}]}, "ground_state": {"method": "r²SCAN+rVV10", "program": "dft", "energy_above_hull_meV_per_atom": 100}, "notes_on_the_results": {"notes": ["By their coarse meshes of k-points, the list's energies can be several meV off.", "The runs in the list of orders had another structure, spin state or filling of the orbitals than the ground state, so their energies don't measure the coupling of its spins.", "The crystal lies 100 meV per atom above another structure of this formula, one built by analogy with a form of PuOCl, in space group P4/nmm.", "Spins are opposed in 2/3 of the Np–Np pairs at 3.77 Å and in 2/3 at 3.94 Å. The spins form (101) layers 1.5 to 1.9 Å apart, two up and two down.", "This is the lowest state found from eight collinear starts. The list's distances and energies, per Np, are from rougher runs with fewer k-points, on the structure to which parallel spins first relaxed. With the two compared states relaxed and with the full k-points, this state lies 18.7 meV per Np below parallel spins. The list leaves out further states, from −202 up. In the list, the state at 0 is a metal.", "Parallel spins gain 140 meV per Np by a distortion that changes the crystal's symmetry, to which an opposed order led, and the comparison allows for that. Much of that gain may come from another filling of the f orbitals, and not from the atoms' moves.", "In its magnetic order, a distortion strains the crystal by up to 0.6% and shifts atoms by up to 0.04 Å, which is averaged out in the structure that is given. Before that averaging, Np has 4 O (2 at 2.33, 1 at 2.37 and 1 at 2.41 Å).", "The list's differences are far larger than the final runs', so its states probably have other fillings of the orbitals, and those differences aren't couplings of the spins."]}}